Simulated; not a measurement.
{"formula": "Na3PaGe2S6", "space_group": "C2/m", "property": "spin–orbit splittings at the band edges", "method": {"name": "r²SCAN with spin–orbit coupling", "program": "dft", "known_error": "In our tests on 11 semiconductors with no atom heavier than tellurium, r²SCAN's split-off energies were typically 5% under the measured ones (in Carrier and Wei, arXiv:cond-mat/0403409), while its gaps are usually too narrow, and its spin splittings have had only one test against measurement (Sakano et al., arXiv:1205.3005)."}, "notes": ["The bands, and so the gap, were made self-consistent with spin–orbit coupling, with no atom moved.", "The crystal has an inversion, which with time reversal keeps every level twofold, so no band's spins are split.", "Coordinates of k are in the reciprocal axes of the conventional cell.", "The remaining notes are on the crystal's structure and ground state.", "Few compounds of Pa have been made, so a missing competing phase is likelier than usual.", "The gap in r²SCAN is typically 20 to 30% too narrow, by our tests.", "With spin–orbit coupling a gap in r²SCAN is usually too narrow, so it needn't be nearer the real one than the gap without."], "structure": {"cell": {"a": 6.861, "b": 11.884, "c": 6.871, "beta": 109.41}, "sites": [["Na", "2a", 0, 0, 0], ["Na", "4g", 0, 0.3274, 0], ["Pa", "2d", 0, 0.5, 0.5], ["Ge", "4h", 0, 0.1645, 0.5], ["S", "4i", 0.2483, 0, 0.7218], ["S", "8j", 0.237, 0.3381, 0.7229]], "relaxed_in": "r²SCAN", "starting_structure": "a calculated one from the Alexandria database"}, "values": {"r²SCAN_gap_without_the_coupling_eV": 1.45, "r²SCAN_gap_with_the_coupling_eV": 1.29, "valence_top_at": "near k = (0.04, 0, 0.21)", "conduction_bottom_at": "near k = (0.33, 1, 0)", "valence_spin_splitting_meV": 0, "valence_spin_splitting_coefficient_α_eV_Å": 0, "conduction_spin_splitting_meV": 0, "conduction_spin_splitting_coefficient_α_eV_Å": 0}, "ground_state": {"method": "r²SCAN", "program": "dft", "energy_above_hull_meV_per_atom": 47, "magnetic_order": "none"}, "notes_on_the_results": {"notes": ["Without the coupling, the conduction edge at the zone-boundary point k = (0, 1, 0.5) has three levels within 279 meV. With it, the second pair of levels there lies 303 meV higher than the first, and the third 426 meV higher. The closest fit to one threefold level has a split-off energy of 305 meV. That doesn't count as a value, since they may be unrelated f levels of Pa.", "Without the coupling, the valence edge isn't a threefold level that lies clear of the other bands, so it gets no split-off energy."]}, "run_times": {"this_property": ["r²SCAN+SOC single point with band energies (12 atoms, 32 k-points, with a search for the band edges over many further k-points): 10 s on 16 vCPUs (AMD EPYC)."]}}